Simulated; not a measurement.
{"formula": "V0.25Ti0.75B2", "space_group": "P6/mmm", "property": "random alloy", "of": {"alloy": "V1-xTixB2", "x": 0.75}, "method": {"name": "r²SCAN on a special quasirandom cell of 60 atoms, at 0 K and without the entropy of mixing", "program": "The DFT code, and icet 4.0 for the arrangement", "known_error": "We have no test on such alloys, and in our tests on eight alloys of two metals, the mixing energy missed the measured or fitted one by 17 meV per atom on average, and by 48 in Cu–Au."}, "notes": ["The distances are means over each shared site's 12 nearest atoms.", "The formation energy is relative to ω-Ti (lower in r²SCAN than its usual form), bcc V and α-rhombohedral B."], "structure": {"cell": {"a": 3.015, "c": 3.168}, "sites": [[{"V": 0.25, "Ti": 0.75}, "1a", 0, 0, 0], ["B", "2d", "1/3", "2/3", 0.5]], "relaxed_in": "r²SCAN", "starting_structure": "one between the relaxed VB2 and TiB2, both begun in the structure of VB2, which is a measured one from the Crystallography Open Database"}, "values": {"mixing_energy_meV_per_atom": 5.7, "interaction_parameter_eV_per_shared_site": 0.091, "formation_energy_eV_per_atom": -1.024, "density_g_per_cm3": 4.68, "volume_Å3_per_atom": 8.31, "volume_above_vegards_law_percent": -0.1, "mean_nearest_neighbour_distances_Å": {"V–B": 2.35, "Ti–B": 2.36}}, "ground_state": {"method": "r²SCAN", "program": "dft", "energy_above_hull_meV_per_atom": 6}, "notes_on_the_results": {"notes": ["The mixing energy takes the end members on the cell's own k-points, and would be 5.5 meV per atom with them on their usual meshes. In our tests on small cells of metals, the k-points left errors of up to 4 meV per atom in the mixing energy.", "Neither end member was found to have moments, and the cell was calculated without spin. Another cell, which was started with parallel spins on V, gave a mixing energy of 5.7 meV per atom, at x = 0.75.", "The structure is the supercell's average, in VB2's symmetry, and the atoms lie up to 0.03 Å from its sites. A learned potential took the relaxation's first steps, and DFT finished it."]}, "run_times": {"this_property": ["r²SCAN single point, 9 runs: from 3 s (3 atoms, 8×8×8 k-mesh, spin-polarised) to 9 s (3 atoms, 4,320 k-points) on 4 vCPUs, summing to 42 s.", "r²SCAN relaxation, 2 runs (3 atoms): 6 s (1,764 k-points, 6 steps) and 13 s (22×22×22 k-mesh, 5 steps) on 4 vCPUs (Intel Xeon).", "r²SCAN single point with band energies (3 atoms, 13×13×13 k-mesh, bands at 632 k-points): 5 s on 4 vCPUs (AMD EPYC).", "The learned potential PET-MAD, first guess at the structure, which DFT may not use (3 atoms): 12 s on 4 vCPUs (Intel Xeon).", "r²SCAN single point, 5 runs (3 atoms): from 4 s (448 k-points, spin-polarised) to 17 s (4,320 k-points) on 4 vCPUs (AMD EPYC), summing to 35 s.", "r²SCAN single point, 2 runs (60 atoms, 6×6×6 k-mesh): 2.1 to 2.5 min each on 16 vCPUs (AMD EPYC).", "r²SCAN relaxation, 2 runs (3 atoms): 6 s (12×12×12 k-mesh, 6 steps) and 16 s (10,164 k-points, 7 steps) on 4 vCPUs (AMD EPYC).", "r²SCAN relaxation, 3 runs (60 atoms, 96 k-points, 5 steps): from 1.7 min to 4.3 min (spin-polarised) on 16 vCPUs (AMD EPYC), summing to 9.4 min.", "r²SCAN single point with band energies (3 atoms, 2,028 k-points, bands at 580 k-points): 6 s on 4 vCPUs (AMD EPYC).", "The learned potential PET-OMat, relaxations of the shaken end members, with the choice of their supercell (60 atoms): 19 s on 4 vCPUs (Intel Xeon).", "icet and the learned potential PET-OMat, search for a special quasirandom structure, and its relaxation to start DFT from (60 atoms): 21 s on 4 vCPUs (Intel Xeon).", "Together these used 3.9 vCPU-hours.", "Its runs, timed or not, include those on its pure end members."]}}